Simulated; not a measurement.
{"formula": "CsCdP3O9", "space_group": "Pnma", "property": "point defect", "of": {"defect": "Ba on Cs's site"}, "method": {"name": "r²SCAN supercell at one k-point, searched from several starting structures in PBEsol, corrected for its size, and set against HSE06's band edges", "program": "VASP 6.6.1, with our DFT code for the band edges and the permittivity, and pydefect 0.10.1 for the correction"}, "notes": ["Charges from +1 to −1 were calculated, in a supercell of 112 atoms whose images lie 12.2 Å apart. There, at one mean-value k-point, away from Γ, VASP relaxed twelve defect structures with PBEsol, and then, with r²SCAN, the best at each charge that the defect held. A relaxation stops, often at its first step in the second functional, once it is predicted to gain under 4 meV more in the first or 8 meV in the second, and that gain is counted. One that runs out of steps may have up to 50 meV left. The size correction (after Kumagai and Oba) uses a static permittivity of 5.2 to 6.8 by axis.", "The remaining notes are on the crystal's structure and ground state.", "The gap in r²SCAN is typically 20 to 30% too narrow, by our tests."], "caution": "Some of these results are doubtful; see the notes after them.", "values": {"host_band_gap_eV": 6.42, "stable_charges": null, "transition_levels": [{"charges": "+1/0", "above_valence_band_eV": null, "below_conduction_band_eV": null}, {"charges": "0/-1", "above_valence_band_eV": null, "below_conduction_band_eV": null}], "formation_energy_with_fermi_level_at_valence_band_top_eV": {"+1": -2.76, "0": null, "-1": 8.13}, "formation_energy_with_fermi_level_in_mid_gap_eV": 0.45, "growth_for_these_energies": {"favours_the_defect": "most", "chemical_potentials_from_elements_at_0_K_eV": {"Ba": -5.67, "Cs": -2.89}, "in_equilibrium_with": ["solid CdP₄ from the Materials Project", "solid BaP₂O₆ from the Materials Project", "solid BaCdP₄O₁₂ from the Materials Project", "solid BaCdP₂O₇ from the Materials Project"]}, "unpaired_electrons": {"+1": 0, "0": 1, "-1": 0}}, "structure": {"cell": {"a": 9.622, "b": 7.533, "c": 12.69}, "sites": [["Cs", "4c", 0.1141, 0.25, 0.0838], ["Cd", "4c", 0.4857, 0.25, 0.7212], ["P", "4c", 0.2042, 0.25, 0.5412], ["P", "8d", 0.2479, 0.0517, 0.3506], ["O", "4c", 0.0966, 0.25, 0.6237], ["O", "4c", 0.293, 0.25, 0.3159], ["O", "4c", 0.3553, 0.25, 0.5681], ["O", "8d", 0.121, 0.049, 0.8679], ["O", "8d", 0.1431, 0.5143, 0.2744], ["O", "8d", 0.1735, 0.0852, 0.4624]], "relaxed_in": "r²SCAN", "starting_structure": "a measured one from the Crystallography Open Database"}, "ground_state": {"method": "r²SCAN", "program": "our DFT code", "energy_above_hull_meV_per_atom": 0, "magnetic_order": "none"}, "notes_on_the_results": {"notes": ["Aligned by the mean electrostatic potential, HSE06's valence-band top lies 0.84 eV below r²SCAN's, and its conduction-band bottom 0.32 eV above r²SCAN's, whose gap is 5.26 eV with the supercell's settings. Unless it is said below, a deep level stays put while those edges move, so its depth changes by that edge's shift.", "The charges' crossing (+1/−1) lies 5.44 eV above the valence-band top.", "At a charge of +1, it has 11 O at 2.75 to 3.79 Å, where Cs had 13 O at 3.13 to 3.78 Å (of which 2 O are now 3.71 to 3.80 Å away), and lies 0.3 Å off the site. At a charge of −1, it has 9 O at 2.61 to 3.35 Å, where Cs had 13 O at 3.13 to 3.78 Å (of which 4 O are now 4.10 to 4.34 Å away), and lies 0.4 Å off the site, and one Cd atom has moved 1.8 Å off its site. At a charge of 0 the defect has the localised electron. 32% of its orbital is on one P, with 59% in all on four O nearby. The P's 4 bonds to O, of 1.47 to 1.62 Å, lengthen by between 0.04 and 0.60 Å. The P moves 0.26 Å relative to those neighbours.", "The following capture's numbers are only for information, and aren't settled, since the energy of one of its two charges isn't. At a charge of 0 the defect can capture a hole from the valence-band top, which frees 4.77 eV. The atoms then move, by 9.4 amu^½ Å in mass-weighted distance, and give 3.66 eV to phonons, so the emission peaks at 1.11 eV. Of that relaxation, 0.32 eV is the correction for the cell's size, mostly for the ions' polarisation beyond it. The motion and its forces are only those within the cell. By the forces that set off that motion, the phonons' mean energy is 45 meV, and so the Huang–Rhys factor is 82. That makes the band 0.95 eV wide at half its height in the cold, and 1.14 eV at 300 K. The two states' parabolas cross 0.08 eV up, which is the classical barrier to capture without light. Any error in HSE06's gap passes into these energies.", "At a charge of 0 the electron is loosely trapped. In our tests such ones came out up to 1.1 eV deeper than in HSE06, so that charge's energy and levels aren't settled.", "These numbers aren't settled, and are only for information. The charges that came out stable are +1, 0 and −1. With the Fermi level at the valence-band top, the formation energy came out at 2.01 eV at a charge of 0. A localised carrier's energy is from an orbital of the distorted cell without it, and moves with its band edge from r²SCAN to HSE06. Counted from the valence-band top, the runs put the level (+1/0) at 4.77 eV and the level (0/−1) at 6.12 eV.", "O₂ is taken as no richer than at 1000 K and 1 bar, and all else is at 0 K. With the Fermi level less than 2.76 eV above the valence-band top its energy is below zero, so it would form until it had pushed the Fermi level back.", "Only the nearest neighbours are listed, so longer bonds may be left out. HSE06 often makes so wide a gap too narrow, by a few tenths of an eV or, in the widest, by over 2 eV, so levels may lie further from one edge or both than is given, and one just inside the true gap may be missed. The edges' error also passes into the formation energies of charged states, and of those with a shallow or localised carrier."], "on_the_method": {"known_error": "Twenty donors' levels were 0.15 eV from measured ones on average, but the seven deeper than 0.1 eV were 0.4 off and the worst 1.4; formation energies were 0.5 eV off for Schottky and Frenkel pairs, nearly all in halides, and a like calculation of neutral oxygen vacancies was 0.8 eV off."}}, "run_times": {"this_property": ["Our DFT code, r²SCAN single point (56 atoms, 12 k-points): 29 s on 4 vCPUs (AMD EPYC).", "Our DFT code, HSE06 single point with band energies (56 atoms, 8 k-points, bands at 1 k-point): 3.2 min on 32 vCPUs (AMD EPYC).", "Our DFT code, r²SCAN single point with band energies (56 atoms, 24 k-points, bands at 4 k-points): 18 s on 16 vCPUs (AMD EPYC).", "Our DFT code, r²SCAN DFPT Γ-point phonons, permittivity and Born charges with their ground state (56 atoms, 12 k-points, further k-points of its own for the field's response): 4.2 min on 16 vCPUs (AMD EPYC).", "pydefect, finite-size charge corrections, 19 runs: 2 to 7 s each on 4 vCPUs, summing to 59 s.", "Its runs, timed or not, include those on the perfect crystal, and any on an element, but not those behind its hull of competing phases."]}}